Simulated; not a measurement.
{"formula": "BaPdGe2", "space_group": "R-3m", "property": "plasma frequency and Fermi velocity", "method": {"name": "r²SCAN", "program": "The DFT code and BoltzTraP2 26.3.1", "known_error": "In our tests on 28 metals, its plasma frequencies missed the measured ones by 13% in the median and were mostly too high, most of all in the magnets Fe and FeSn, at 1.7 and 2.6 times the measured."}, "notes": ["BoltzTraP2 interpolated the bands from 264 irreducible k-points. The sums over the Fermi surface are at 300 K, without spin–orbit coupling. The plasma frequency is Drude's, unscreened. All electrons are taken to have one mean free path λ, which isn't calculated. Correlations that make electrons heavier are left out."], "values": {"plasma_frequency_eV": 3.91, "rms_fermi_velocity_1e5_m_per_s": 6.43, "resistivity_times_mean_free_path_1e-16_ohm_m2": 22.0, "lowest_plasma_frequency_eV": 2.75, "highest_plasma_frequency_eV": 4.37, "resistivity_times_mean_free_path_along_best_axis_1e-16_ohm_m2": 17.8, "resistivity_times_mean_free_path_along_worst_axis_1e-16_ohm_m2": 41.0}, "structure": {"cell": {"a": 4.312, "c": 17.813}, "sites": [["Ba", "3a", 0, 0, 0], ["Pd", "3b", 0, 0, 0.5], ["Ge", "6c", 0, 0, 0.2079]], "relaxed_in": "r²SCAN", "starting_structure": "a calculated one from the Alexandria database"}, "ground_state": {"method": "r²SCAN", "program": "dft", "energy_above_hull_meV_per_atom": 22, "magnetic_order": "none"}, "notes_on_the_results": {"notes": ["The plasma frequency is 4.37 eV in the ab plane and 2.75 along c, with a root mean square of 3.91. On their own k-mesh, these sums have 0.34 states per eV and atom at the Fermi level.", "The resistivity times λ is 17.8 × 10⁻¹⁶ Ω m² in the ab plane and 41.0 along c, with a harmonic mean of 22.0."]}, "run_times": {"this_property": ["r²SCAN single point with band energies, 3 runs (4 atoms, 500 k-points): from 12 s (bands at 264 k-points) to 29 s (bands at 320 k-points) on 4 vCPUs (Intel Xeon), summing to 54 s.", "BoltzTraP2, band interpolation and Boltzmann transport, 2 runs (4 atoms, 4 bands): 7 s (98 irreducible k-points) and 8 s (264 irreducible k-points) on 4 vCPUs (AMD EPYC).", "Together these used 4.6 vCPU-minutes."]}}